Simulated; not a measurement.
{"formula": "Y2Au4Zn3In", "space_group": "P-4m2", "property": "Mössbauer parameters", "of": {"nucleus": "197Au"}, "method": {"name": "r²SCAN", "program": "our DFT code", "known_error": "Those of linear gold(I) were 11 to 38% too small, and those of square-planar gold(III) up to 1.9 mm/s off, most of all where the measured one is near zero."}, "notes": ["Spin–orbit coupling is left out, which can move the gradients at and beside Au and In. In our tests it moved some heavy elements' by next to nothing, and Bi's in Bi₂Se₃ by over half.", "The line was fitted to shifts from −1.47 to +2.45 mm/s, so one outside that range may be further off."], "caution": "Some of these results are doubtful; see the notes after them.", "values": {"sites": {"Au1": {"isomer_shift_mm_per_s": null, "quadrupole_splitting_mm_per_s": -0.53, "Vzz_1e21_V_per_m2": -4.95, "asymmetry": 0, "Vzz_axis": "along c"}, "Au2": {"isomer_shift_mm_per_s": null, "quadrupole_splitting_mm_per_s": -0.48, "Vzz_1e21_V_per_m2": -4.55, "asymmetry": 0, "Vzz_axis": "along c"}, "Au3": {"isomer_shift_mm_per_s": null, "quadrupole_splitting_mm_per_s": -1.23, "Vzz_1e21_V_per_m2": -11.4, "asymmetry": 0.26, "Vzz_axis": "along c (towards a neighbouring Zn)"}}}, "structure": {"cell": {"a": 4.164, "c": 11.564}, "sites": [["Y", "2g", 0, 0.5, 0.2409], ["Au", "1a", 0, 0, 0], ["Au", "1b", 0.5, 0.5, 0], ["Au", "2g", 0, 0.5, 0.6544], ["Zn", "1c", 0.5, 0.5, 0.5], ["Zn", "2g", 0, 0.5, 0.8681], ["In", "1d", 0, 0, 0.5]], "relaxed_in": "r²SCAN", "starting_structure": "a calculated one from the Alexandria database"}, "ground_state": {"method": "r²SCAN", "program": "our DFT code", "energy_above_hull_meV_per_atom": 73, "magnetic_order": "none"}, "repeats": [{"of": "a Mössbauer calculation", "report": ["Where the record gives no value, any figure that this repeat has for it isn't a value either.", "Mössbauer parameters of ¹⁹⁷Au, by VASP in r²SCAN, for the crystal at rest and without moments. Every atom is held where it was in our DFT code's calculation of the quadrupole splitting.", "Au1: quadrupole splitting −0.62 mm/s, from Vzz = −5.87 along c and η = 0 (a coarser mesh of k-points changes it by 0.11 mm/s).", "Au2: quadrupole splitting −0.58 mm/s, from Vzz = −5.48 along c and η = 0 (a coarser mesh of k-points changes it by 0.11 mm/s).", "Au3: quadrupole splitting −1.40 mm/s, from Vzz = −13.0 along c (towards a neighbouring Zn) and η = 0.30.", "The isomer shift isn't repeated, since VASP gives no density at a nucleus.", "Vzz is in 10²¹ V/m², and the splitting is for Q = +547 mb.", "Spin–orbit coupling is left out, which can move the gradients at and beside Au and In.", "The number of sites follows from the structure, which the repeat holds, so it isn't checked.", "In our repeats of about 150 crystals, VASP's gradients of over 10²¹ V/m² at Os to Hg differed in size from those of our DFT code by a median 19%, and were the larger four times in five."]}], "notes_on_the_results": {"notes": ["The parameters are for atoms at rest. Velocities are for the γ ray of 77.3 keV. The splitting has the sign of eQVzz, for the ground level's tabulated quadrupole moment Q of +547 mb (Stone, IAEA, INDC(NDS)-0833, 2021). A site's number counts its element's sites in the structure's order.", "At Au1 the isomer shift comes out as +3.10 mm/s.", "At Au1, a coarser mesh of k-points changes the quadrupole splitting by 0.12 mm/s.", "At Au2 the isomer shift comes out as +3.12 mm/s.", "At Au2, a coarser mesh of k-points changes the quadrupole splitting by 0.11 mm/s.", "At Au3 the isomer shift comes out as +4.73 mm/s.", "By Löwdin's projections in our DFT code, Au1's d orbitals hold 9.74 electrons, and dxy + dx²−y² − (dxz + dyz)/2 − dz² is +0.01, with z along the axis of Vzz; Au2's d orbitals hold 9.74 electrons, and dxy + dx²−y² − (dxz + dyz)/2 − dz² is +0.01, with z along the axis of Vzz; Au3's d orbitals hold 9.65 electrons, and dxy + dx²−y² − (dxz + dyz)/2 − dz² is 0.00, with z along the axis of Vzz. These counts move charge from anions to cations, so they compare only between sites with like neighbours, and to about 0.03 electron. A positive imbalance makes Vzz more positive, but uneven p orbitals, which aren't counted, often outweigh it.", "The isomer shift is against a source in Pt, from the density at the nucleus by a straight line that is fitted to the measured shifts of 12 sites. It misses those by nearly a fifth of their range, so the shift isn't given as a value."]}, "run_times": {"this_property": ["Our DFT code, r²SCAN single point with electric field gradients (10 atoms, 1,960 k-points): 3.5 min on 4 vCPUs (Intel Xeon).", "Our DFT code, r²SCAN single point with electric field gradients on a coarser k-mesh as a check (10 atoms, 968 k-points): 59 s on 4 vCPUs (Intel Xeon).", "Our DFT code, r²SCAN single point (10 atoms, 432 k-points): 51 s on 4 vCPUs (Intel Xeon).", "Together these used 21 vCPU-minutes."]}}